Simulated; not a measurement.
{"formula": "OsTe2", "space_group": "Pnnm", "property": "point defect", "of": {"defect": "As on Te's site"}, "method": {"name": "DD-RSH-CAM supercell at one k-point, with the atoms held where r²SCAN left them after a search in PBEsol, and corrected for its size", "program": "VASP 6.6.1, with our DFT code for the band gap and the permittivities, our DFT code for the step to the valence-band top, and pydefect 0.10.1 for the correction", "known_error": "Four deep acceptors' levels were 0.4 to 1.2 eV deeper than measured. Any check of this hybrid's levels against measurement, here or in the notes, used r²SCAN's step from the supercell's highest filled level to the valence-band top. None was repeated with the hybrid's own step, which is used here. That step is calculated in our DFT code, and is taken to be the same in VASP."}, "notes": ["Charges from +1 to −1 were calculated, in a supercell of 48 atoms whose images lie 10.6 Å apart. There, at one mean-value k-point, away from Γ, VASP relaxed nine defect structures with PBEsol, and then, with r²SCAN, the best at each charge that the defect held. A relaxation stops, often at its first step in the second functional, once it is predicted to gain under 4 meV more in the first or 8 meV in the second, and that gain is counted. One that runs out of steps may have up to 50 meV left. The size correction (after Kumagai and Oba) uses a static permittivity of 18 to 27 by axis.", "This method can miss carriers that trap themselves on low-spin Co in its oxides, so it may miss one on Os here, and a shallow level may in truth be deep.", "Only the nearest neighbours are listed, so longer bonds may be left out.", "A shallow level's depth isn't the hybrid's own, since the model takes its mass and permittivity from the study in r²SCAN."], "caution": "The crystal's structure or ground state is in some doubt; see the notes after the results.", "structure": {"cell": {"a": 5.32, "b": 6.436, "c": 4.072}, "sites": [["Os", "2a", 0, 0, 0], ["Te", "4g", 0.2224, 0.367, 0]], "relaxed_in": "r²SCAN", "starting_structure": "a calculated one from the Materials Cloud three-dimensional crystals database, as copied in the data set Massive Atomic Diversity"}, "values": {"host_band_gap_eV": 0.99, "stable_charges": null, "transition_levels": [{"charges": "0/-1", "above_valence_band_eV": 0.01, "below_conduction_band_eV": 0.98, "kind": "shallow acceptor"}]}, "ground_state": {"method": "r²SCAN", "program": "our DFT code", "energy_above_hull_meV_per_atom": 0, "magnetic_order": "none"}, "notes_on_the_results": {"notes": ["VASP then ran DD-RSH-CAM on three of the defect's structures and on the perfect cell, with the atoms held. Those are the states that were stable in r²SCAN or might become so, and the hybrid hasn't tested any other charge. The valence-band top is the perfect cell's highest level, moved by DD-RSH-CAM's own step from its k-point to the true top, and the gap of 1.0 eV is DD-RSH-CAM's by our DFT code. These values leave out spin–orbit coupling, which narrows the ground state's gap by 0.03 eV. The step from the perfect cell's highest filled level to the valence-band top is 0.42 eV, by two DD-RSH-CAM runs in our DFT code on r²SCAN's structures: the perfect supercell at its one k-point, and the crystal's own cell on a k-mesh. Having only one k-point shifts that level, usually downwards through the exact exchange, and counting the step from it cancels that error. DD-RSH-CAM's share of exact exchange falls from 100% at short range to 6% at long range, which is the inverse of the crystal's electronic permittivity, and is half way between at 0.4 Å. Where a band edge is made of d levels whose shell isn't full, DD-RSH-CAM's gap can be far too wide: by 1 to 3 eV in the monoxides from MnO to NiO (Liu et al., 2020, J. Phys.: Condens. Matter 32, 015502). In our tests it is 0.7 eV too wide in TiO₂, whose shell is empty, and in LiCoO₂, whose cobalt has no moment, it is 6.5 eV where HSE06 gives 4.2.", "The level (0/−1) is shallow: no deeper state of its hole was found, and a hydrogen-like model with a calculated band mass of 0.49 free-electron masses binds it by roughly 0.013 eV. It isn't known whether the defect can turn positive.", "At a charge of −1, it has 3 Os at 2.58 Å and 1 Te at 2.83 Å, where Te had 3 Os at 2.65 Å and 1 Te at 2.92 Å.", "With two or more holes, this defect may have a lower structure than the search found, since the atoms around it can then bond or move in more ways than were tried. So the values that this is likeliest to change aren't given, and the others are for the structures that were found.", "The remaining notes are on the crystal's structure and ground state.", "Without spin–orbit coupling, a narrow gap in r²SCAN of a compound of Sb, Te, Hg or Tl can be too wide as well as too narrow."]}, "run_times": {"this_property": ["Our DFT code, r²SCAN DFPT permittivity and Born charges with their ground state (6 atoms, 160 k-points, further k-points of its own for the field's response): 24 s on 16 vCPUs (AMD EPYC).", "Our DFT code, RPA@r²SCAN dielectric matrix at one q-point with its ground state (6 atoms, 4 k-points, 1,252 empty bands, 150 eV screening cutoff): 16 s on 16 vCPUs (Intel Xeon).", "Our DFT code, DD-RSH-CAM single point, 2 runs (6 atoms, 128 k-points): 35 to 57 s each on 16 vCPUs.", "Our DFT code, DD-RSH-CAM's screened stand-in single point with band energies (6 atoms, 128 k-points, bands at 6 k-points): 63 s on 16 vCPUs (AMD EPYC).", "Our DFT code, r²SCAN single point (6 atoms, 72 k-points): 5 s on 4 vCPUs (AMD EPYC).", "Our DFT code, HSE06 single point with band energies (6 atoms, 128 k-points, bands at 6 k-points): 76 s on 16 vCPUs (Intel Xeon).", "Our DFT code, HSE06 single point (6 atoms, 128 k-points): 75 s on 16 vCPUs (Intel Xeon).", "Our DFT code, r²SCAN single point with band energies (6 atoms, 180 k-points, bands at 4 k-points): 7 s on 4 vCPUs (AMD EPYC).", "Our DFT code, r²SCAN DFPT Γ-point phonons, permittivity and Born charges with their ground state (6 atoms, 160 k-points, further k-points of its own for the field's response): 35 s on 16 vCPUs (AMD EPYC).", "pydefect, finite-size charge corrections, 10 runs: 2 to 3 s each on 4 vCPUs, summing to 28 s.", "Our DFT code, DD-RSH-CAM single point of the perfect supercell for the step to the valence-band top (48 atoms, 1 k-point): 19 s on 16 vCPUs (Intel Xeon).", "Our DFT code, DD-RSH-CAM single point with band edges for the step to the valence-band top (6 atoms, 120 k-points): 14 s on 16 vCPUs (Intel Xeon).", "Its runs, timed or not, include those on the perfect crystal, and the semilocal search for the defect's structures."]}}